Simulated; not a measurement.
{"formula": "Ca2Mg5Si8O22(OH)2", "space_group": "C2/m", "property": "permittivity and refractive index", "units": {}, "notes": ["The starting structure is a measured one from the Crystallography Open Database, with 41 atoms in the primitive cell.", "A method without structure_from relaxed the crystal itself. Its time sums all of its runs on this crystal, with any search of magnetic orders. A method with structure_from starts from that ground state, whose runs its time leaves out, and so does one with relaxed_again_from, which then relaxes the crystal by its own method. Runs on elements and free atoms, which many crystals share, are mostly left out too. Machines differ, so like runs' times can differ severalfold. K-points are counted before symmetry."], "notes_on_several_methods": [{"methods": ["B3LYP", "HSE06", "HSE06+D3", "HSEsol", "PBE0", "r²SCAN0", "r²SCANh"], "note": "The force constants come from a coarser k-mesh than usual, and are corrected by the change that r²SCAN shows between the two."}], "calculated": {"the local density approximation": [{"method": "LDA", "program": "dft", "structure_from": "LDA", "calculation": "the dielectric response", "qualified_as": {"refractive index": "of the electrons alone, at long wavelengths", "birefringence": "of the electrons alone, at long wavelengths; in size"}, "values": {"static permittivity": 6.86, "electronic permittivity": 2.82, "refractive index": 1.68, "birefringence": 0.0331}, "details": {"static permittivity": "a mean over directions, with 6.51 along a, 6.62 across it in the plane of a and b, and 7.44 normal to that of the calculated C2/m cell", "electronic permittivity": "a mean over directions, with 2.8 along a, 2.82 across it in the plane of a and b, and 2.83 normal to that of the calculated C2/m cell", "refractive index": "a mean over directions, with 1.67 along a, 1.68 across it in the plane of a and b, and 1.68 normal to that of the calculated C2/m cell"}, "vCPU_hours": 0.49, "longest_run": "LDA DFPT Γ-point phonons, permittivity and Born charges with their ground state (41 atoms, 24 k-points, further k-points of its own for the field's response): 1.8 min on 16 vCPUs (Intel Xeon)"}], "GGAs": [{"method": "BLYP", "program": "dft", "structure_from": "BLYP", "calculation": "the dielectric response", "qualified_as": {"refractive index": "of the electrons alone, at long wavelengths", "birefringence": "of the electrons alone, at long wavelengths; in size"}, "values": {"static permittivity": 7.16, "electronic permittivity": 2.68, "refractive index": 1.64, "birefringence": 0.0362}, "details": {"static permittivity": "a mean over directions, with 6.5 along a, 7.02 across it in the plane of a and b, and 7.96 normal to that of the calculated C2/m cell", "electronic permittivity": "a mean over directions, with 2.65 along a, 2.68 across it in the plane of a and b, and 2.7 normal to that of the calculated C2/m cell", "refractive index": "a mean over directions, with 1.63 along a, 1.64 across it in the plane of a and b, and 1.64 normal to that of the calculated C2/m cell"}, "vCPU_hours": 0.53, "longest_run": "BLYP DFPT Γ-point phonons, permittivity and Born charges with their ground state (41 atoms, 20 k-points, further k-points of its own for the field's response): 2.0 min on 16 vCPUs (Intel Xeon)"}, {"method": "PBE", "program": "dft", "structure_from": "PBE", "calculation": "the dielectric response", "qualified_as": {"refractive index": "of the electrons alone, at long wavelengths", "birefringence": "of the electrons alone, at long wavelengths; in size"}, "values": {"static permittivity": 7.13, "electronic permittivity": 2.74, "refractive index": 1.66, "birefringence": 0.0376}, "details": {"static permittivity": "a mean over directions, with 6.63 along a, 6.89 across it in the plane of a and b, and 7.85 normal to that of the calculated C2/m cell", "electronic permittivity": "a mean over directions, with 2.71 along a, 2.75 across it in the plane of a and b, and 2.77 normal to that of the calculated C2/m cell", "refractive index": "a mean over directions, with 1.65 along a, 1.66 across it in the plane of a and b, and 1.66 normal to that of the calculated C2/m cell"}, "vCPU_hours": 5.2, "longest_run": "PBE DFPT Γ-point phonons, permittivity and Born charges with their ground state (41 atoms, 20 k-points, 24-point k-mesh for the field's response in a reduced basis): 19 min on 16 vCPUs (Intel Xeon)"}, {"method": "PBEsol", "program": "dft", "structure_from": "PBEsol", "calculation": "the dielectric response", "qualified_as": {"refractive index": "of the electrons alone, at long wavelengths", "birefringence": "of the electrons alone, at long wavelengths; in size"}, "values": {"static permittivity": 7.0, "electronic permittivity": 2.8, "refractive index": 1.67, "birefringence": 0.0363}, "details": {"static permittivity": "a mean over directions, with 6.61 along a, 6.74 across it in the plane of a and b, and 7.64 normal to that of the calculated C2/m cell", "electronic permittivity": "a mean over directions, with 2.77 along a, 2.8 across it in the plane of a and b, and 2.82 normal to that of the calculated C2/m cell", "refractive index": "a mean over directions, with 1.66 along a, 1.67 across it in the plane of a and b, and 1.68 normal to that of the calculated C2/m cell"}, "vCPU_hours": 0.52, "longest_run": "PBEsol DFPT Γ-point phonons, permittivity and Born charges with their ground state (41 atoms, 24 k-points, further k-points of its own for the field's response): 1.9 min on 16 vCPUs (Intel Xeon)"}, {"method": "revPBE", "program": "dft", "structure_from": "revPBE", "calculation": "the dielectric response", "qualified_as": {"refractive index": "of the electrons alone, at long wavelengths", "birefringence": "of the electrons alone, at long wavelengths; in size"}, "values": {"static permittivity": 7.27, "electronic permittivity": 2.7, "refractive index": 1.64, "birefringence": 0.0397}, "details": {"static permittivity": "a mean over directions, with 6.7 along a, 7.07 across it in the plane of a and b, and 8.05 normal to that of the calculated C2/m cell", "electronic permittivity": "a mean over directions, with 2.67 along a, 2.7 across it in the plane of a and b, and 2.73 normal to that of the calculated C2/m cell", "refractive index": "a mean over directions, with 1.63 along a, 1.64 across it in the plane of a and b, and 1.65 normal to that of the calculated C2/m cell"}, "vCPU_hours": 0.54, "longest_run": "revPBE DFPT Γ-point phonons, permittivity and Born charges with their ground state (41 atoms, 20 k-points, further k-points of its own for the field's response): 2.0 min on 16 vCPUs (Intel Xeon)"}, {"method": "RPBE", "program": "dft", "structure_from": "RPBE", "calculation": "the dielectric response", "qualified_as": {"refractive index": "of the electrons alone, at long wavelengths", "birefringence": "of the electrons alone, at long wavelengths; in size"}, "values": {"static permittivity": 7.33, "electronic permittivity": 2.69, "refractive index": 1.64, "birefringence": 0.04}, "details": {"static permittivity": "a mean over directions, with 6.73 along a, 7.13 across it in the plane of a and b, and 8.12 normal to that of the calculated C2/m cell", "electronic permittivity": "a mean over directions, with 2.66 along a, 2.7 across it in the plane of a and b, and 2.72 normal to that of the calculated C2/m cell", "refractive index": "a mean over directions, with 1.63 along a, 1.64 across it in the plane of a and b, and 1.65 normal to that of the calculated C2/m cell"}, "vCPU_hours": 0.37, "longest_run": "RPBE DFPT Γ-point phonons, permittivity and Born charges with their ground state (41 atoms, 20 k-points, further k-points of its own for the field's response): 83 s on 16 vCPUs (AMD EPYC)"}], "GGAs with dispersion forces": [{"method": "PBE+D3", "program": "dft", "structure_from": "PBE+D3", "calculation": "the dielectric response", "qualified_as": {"refractive index": "of the electrons alone, at long wavelengths", "birefringence": "of the electrons alone, at long wavelengths; in size"}, "values": {"static permittivity": 6.94, "electronic permittivity": 2.77, "refractive index": 1.66, "birefringence": 0.036}, "details": {"static permittivity": "a mean over directions, with 6.57 along a, 6.7 across it in the plane of a and b, and 7.55 normal to that of the calculated C2/m cell", "electronic permittivity": "a mean over directions, with 2.75 along a, 2.78 across it in the plane of a and b, and 2.79 normal to that of the calculated C2/m cell", "refractive index": "a mean over directions, with 1.66 along a, 1.67 across it in the plane of a and b, and 1.67 normal to that of the calculated C2/m cell"}, "vCPU_hours": 7.2, "longest_run": "PBE+D3 DFPT Γ-point phonons, permittivity and Born charges with their ground state (41 atoms, 24 k-points): 27 min on 16 vCPUs (Intel Xeon)"}, {"method": "revPBE+D3", "program": "dft", "structure_from": "revPBE+D3", "calculation": "the dielectric response", "qualified_as": {"refractive index": "of the electrons alone, at long wavelengths", "birefringence": "of the electrons alone, at long wavelengths; in size"}, "values": {"static permittivity": 6.89, "electronic permittivity": 2.76, "refractive index": 1.66, "birefringence": 0.0363}, "details": {"static permittivity": "a mean over directions, with 6.57 along a, 6.65 across it in the plane of a and b, and 7.45 normal to that of the calculated C2/m cell", "electronic permittivity": "a mean over directions, with 2.74 along a, 2.77 across it in the plane of a and b, and 2.78 normal to that of the calculated C2/m cell", "refractive index": "a mean over directions, with 1.65 along a, 1.66 across it in the plane of a and b, and 1.67 normal to that of the calculated C2/m cell"}, "vCPU_hours": 0.85, "longest_run": "revPBE+D3 DFPT Γ-point phonons, permittivity and Born charges with their ground state (41 atoms, 24 k-points, further k-points of its own for the field's response): 3.2 min on 16 vCPUs (Intel Xeon)"}], "meta-GGAs": [{"method": "r²SCAN", "program": "dft", "structure_from": "r²SCAN", "calculation": "the dielectric response", "qualified_as": {"refractive index": "of the electrons alone, at long wavelengths", "birefringence": "of the electrons alone, at long wavelengths; in size"}, "values": {"static permittivity": 6.54, "electronic permittivity": 2.63, "refractive index": 1.62, "birefringence": 0.0308}, "details": {"static permittivity": "a mean over directions, with 6.16 along a, 6.3 across it in the plane of a and b, and 7.17 normal to that of the calculated C2/m cell", "electronic permittivity": "a mean over directions, with 2.61 along a, 2.63 across it in the plane of a and b, and 2.64 normal to that of the calculated C2/m cell", "refractive index": "a mean over directions, with 1.61 along a, 1.62 across it in the plane of a and b, and 1.63 normal to that of the calculated C2/m cell"}, "vCPU_hours": 0.37, "longest_run": "r²SCAN DFPT Γ-point phonons, permittivity and Born charges with their ground state (41 atoms, 24 k-points, further k-points of its own for the field's response): 83 s on 16 vCPUs (AMD EPYC)"}, {"method": "r²SCAN", "program": "dft", "structure_from": "r²SCAN+rVV10", "calculation": "the dielectric response", "qualified_as": {"refractive index": "of the electrons alone, at long wavelengths", "birefringence": "of the electrons alone, at long wavelengths; in size"}, "values": {"electronic permittivity": 2.64, "refractive index": 1.63, "birefringence": 0.0303}, "details": {"electronic permittivity": "a mean over directions, with 2.62 along a, 2.64 across it in the plane of a and b, and 2.66 normal to that of the calculated C2/m cell", "refractive index": "a mean over directions, with 1.62 along a, 1.63 across it in the plane of a and b, and 1.63 normal to that of the calculated C2/m cell"}, "vCPU_hours": 1.8, "longest_run": "r²SCAN+rVV10 finite-difference Γ-point phonons with their ground state (41 atoms, 24 k-points): 6.1 min on 16 vCPUs (AMD EPYC)", "time_is_shared_with": ["r²SCAN+rVV10"]}, {"method": "r²SCAN", "program": "dft", "structure_from": "r²SCAN+D4", "calculation": "the dielectric response", "qualified_as": {"refractive index": "of the electrons alone, at long wavelengths", "birefringence": "of the electrons alone, at long wavelengths; in size"}, "values": {"electronic permittivity": 2.64, "refractive index": 1.62, "birefringence": 0.0304}, "details": {"electronic permittivity": "a mean over directions, with 2.62 along a, 2.64 across it in the plane of a and b, and 2.65 normal to that of the calculated C2/m cell", "refractive index": "a mean over directions, with 1.62 along a, 1.62 across it in the plane of a and b, and 1.63 normal to that of the calculated C2/m cell"}, "vCPU_hours": 3.8, "longest_run": "r²SCAN+D4 finite-difference Γ-point phonons with their ground state (41 atoms, 24 k-points): 14 min on 16 vCPUs (Intel Xeon)", "time_is_shared_with": ["r²SCAN+D4"]}, {"method": "r²SCAN+D3", "program": "dft", "structure_from": "r²SCAN+D3", "calculation": "the dielectric response", "qualified_as": {"refractive index": "of the electrons alone, at long wavelengths", "birefringence": "of the electrons alone, at long wavelengths; in size"}, "values": {"static permittivity": 6.49, "electronic permittivity": 2.64, "refractive index": 1.62, "birefringence": 0.0302}, "details": {"static permittivity": "a mean over directions, with 6.15 along a, 6.24 across it in the plane of a and b, and 7.08 normal to that of the calculated C2/m cell", "electronic permittivity": "a mean over directions, with 2.62 along a, 2.64 across it in the plane of a and b, and 2.66 normal to that of the calculated C2/m cell", "refractive index": "a mean over directions, with 1.62 along a, 1.63 across it in the plane of a and b, and 1.63 normal to that of the calculated C2/m cell"}, "vCPU_hours": 0.65, "longest_run": "r²SCAN+D3 DFPT Γ-point phonons, permittivity and Born charges with their ground state (41 atoms, 24 k-points, further k-points of its own for the field's response): 2.4 min on 16 vCPUs (Intel Xeon)"}, {"method": "r²SCAN+D4", "program": "dft", "structure_from": "r²SCAN+D4", "calculation": "the dielectric response", "values": {"static permittivity": 6.5}, "details": {"static permittivity": "a mean over directions, with 6.15 along a, 6.26 across it in the plane of a and b, and 7.1 normal to that of the calculated C2/m cell"}, "vCPU_hours": 3.8, "longest_run": "r²SCAN+D4 finite-difference Γ-point phonons with their ground state (41 atoms, 24 k-points): 14 min on 16 vCPUs (Intel Xeon)", "time_is_shared_with": ["r²SCAN"]}, {"method": "r²SCAN+rVV10", "program": "dft", "structure_from": "r²SCAN+rVV10", "calculation": "the dielectric response", "values": {"static permittivity": 6.5}, "details": {"static permittivity": "a mean over directions, with 6.16 along a, 6.25 across it in the plane of a and b, and 7.09 normal to that of the calculated C2/m cell"}, "vCPU_hours": 1.8, "longest_run": "r²SCAN+rVV10 finite-difference Γ-point phonons with their ground state (41 atoms, 24 k-points): 6.1 min on 16 vCPUs (AMD EPYC)", "time_is_shared_with": ["r²SCAN"]}], "hybrid functionals": [{"method": "B3LYP", "program": "dft", "structure_from": "B3LYP", "calculation": "the dielectric response", "qualified_as": {"refractive index": "of the electrons alone, at long wavelengths", "birefringence": "of the electrons alone, at long wavelengths; in size"}, "values": {"static permittivity": 6.67, "electronic permittivity": 2.53, "refractive index": 1.59, "birefringence": 0.0294}, "details": {"static permittivity": "a mean over directions, with 6.08 along a, 6.53 across it in the plane of a and b, and 7.41 normal to that of the calculated C2/m cell", "electronic permittivity": "a mean over directions, with 2.51 along a, 2.53 across it in the plane of a and b, and 2.55 normal to that of the calculated C2/m cell", "refractive index": "a mean over directions, with 1.58 along a, 1.59 across it in the plane of a and b, and 1.6 normal to that of the calculated C2/m cell"}, "vCPU_hours": 44, "longest_run": "B3LYP DFPT Γ-point phonons with their ground state (41 atoms, 12 k-points): 73 min on 32 vCPUs (Intel Xeon)"}, {"method": "HSE06", "program": "dft", "structure_from": "HSE06", "calculation": "the dielectric response", "qualified_as": {"refractive index": "of the electrons alone, at long wavelengths", "birefringence": "of the electrons alone, at long wavelengths; in size"}, "values": {"static permittivity": 6.59, "electronic permittivity": 2.56, "refractive index": 1.6, "birefringence": 0.0296}, "details": {"static permittivity": "a mean over directions, with 6.11 along a, 6.38 across it in the plane of a and b, and 7.26 normal to that of the calculated C2/m cell", "electronic permittivity": "a mean over directions, with 2.54 along a, 2.56 across it in the plane of a and b, and 2.58 normal to that of the calculated C2/m cell", "refractive index": "a mean over directions, with 1.59 along a, 1.6 across it in the plane of a and b, and 1.61 normal to that of the calculated C2/m cell"}, "vCPU_hours": 18, "longest_run": "HSE06 DFPT Γ-point phonons with their ground state (41 atoms, 12 k-points): 30 min on 32 vCPUs (AMD EPYC)"}, {"method": "HSE06+D3", "program": "dft", "structure_from": "HSE06+D3", "calculation": "the dielectric response", "qualified_as": {"refractive index": "of the electrons alone, at long wavelengths", "birefringence": "of the electrons alone, at long wavelengths; in size"}, "values": {"static permittivity": 6.44, "electronic permittivity": 2.59, "refractive index": 1.61, "birefringence": 0.0281}, "details": {"static permittivity": "a mean over directions, with 6.08 along a, 6.22 across it in the plane of a and b, and 7.02 normal to that of the calculated C2/m cell", "electronic permittivity": "a mean over directions, with 2.57 along a, 2.59 across it in the plane of a and b, and 2.61 normal to that of the calculated C2/m cell", "refractive index": "a mean over directions, with 1.6 along a, 1.61 across it in the plane of a and b, and 1.61 normal to that of the calculated C2/m cell"}, "vCPU_hours": 11, "longest_run": "HSE06+D3 DFPT Γ-point phonons with their ground state (41 atoms, 12 k-points): 14 min on 32 vCPUs (AMD EPYC)"}, {"method": "HSEsol", "program": "dft", "structure_from": "HSEsol", "calculation": "the dielectric response", "qualified_as": {"refractive index": "of the electrons alone, at long wavelengths", "birefringence": "of the electrons alone, at long wavelengths; in size"}, "values": {"static permittivity": 6.5, "electronic permittivity": 2.59, "refractive index": 1.61, "birefringence": 0.0287}, "details": {"static permittivity": "a mean over directions, with 6.1 along a, 6.29 across it in the plane of a and b, and 7.13 normal to that of the calculated C2/m cell", "electronic permittivity": "a mean over directions, with 2.57 along a, 2.6 across it in the plane of a and b, and 2.61 normal to that of the calculated C2/m cell", "refractive index": "a mean over directions, with 1.6 along a, 1.61 across it in the plane of a and b, and 1.62 normal to that of the calculated C2/m cell"}, "vCPU_hours": 35, "longest_run": "HSEsol DFPT Γ-point phonons with their ground state (41 atoms, 12 k-points): 59 min on 32 vCPUs (AMD EPYC)"}, {"method": "PBE0", "program": "dft", "structure_from": "PBE0", "calculation": "the dielectric response", "qualified_as": {"refractive index": "of the electrons alone, at long wavelengths", "birefringence": "of the electrons alone, at long wavelengths; in size"}, "values": {"static permittivity": 6.57, "electronic permittivity": 2.56, "refractive index": 1.6, "birefringence": 0.0295}, "details": {"static permittivity": "a mean over directions, with 6.1 along a, 6.37 across it in the plane of a and b, and 7.25 normal to that of the calculated C2/m cell", "electronic permittivity": "a mean over directions, with 2.53 along a, 2.56 across it in the plane of a and b, and 2.58 normal to that of the calculated C2/m cell", "refractive index": "a mean over directions, with 1.59 along a, 1.6 across it in the plane of a and b, and 1.6 normal to that of the calculated C2/m cell"}, "vCPU_hours": 37, "longest_run": "PBE0 DFPT Γ-point phonons with their ground state (41 atoms, 12 k-points): 62 min on 32 vCPUs (AMD EPYC)"}, {"method": "r²SCAN0", "program": "dft", "structure_from": "r²SCAN0", "calculation": "the dielectric response", "qualified_as": {"refractive index": "of the electrons alone, at long wavelengths", "birefringence": "of the electrons alone, at long wavelengths; in size"}, "values": {"static permittivity": 6.27, "electronic permittivity": 2.5, "refractive index": 1.58, "birefringence": 0.026}, "details": {"static permittivity": "a mean over directions, with 5.87 along a, 6.05 across it in the plane of a and b, and 6.9 normal to that of the calculated C2/m cell", "electronic permittivity": "a mean over directions, with 2.49 along a, 2.51 across it in the plane of a and b, and 2.52 normal to that of the calculated C2/m cell", "refractive index": "a mean over directions, with 1.58 along a, 1.58 across it in the plane of a and b, and 1.59 normal to that of the calculated C2/m cell"}, "vCPU_hours": 53, "longest_run": "r²SCAN0 DFPT Γ-point phonons with their ground state (41 atoms, 12 k-points): 92 min on 32 vCPUs (AMD EPYC)"}, {"method": "r²SCANh", "program": "dft", "structure_from": "r²SCANh", "calculation": "the dielectric response", "qualified_as": {"refractive index": "of the electrons alone, at long wavelengths", "birefringence": "of the electrons alone, at long wavelengths; in size"}, "values": {"static permittivity": 6.42, "electronic permittivity": 2.57, "refractive index": 1.6, "birefringence": 0.0283}, "details": {"static permittivity": "a mean over directions, with 6.03 along a, 6.19 across it in the plane of a and b, and 7.05 normal to that of the calculated C2/m cell", "electronic permittivity": "a mean over directions, with 2.55 along a, 2.57 across it in the plane of a and b, and 2.59 normal to that of the calculated C2/m cell", "refractive index": "a mean over directions, with 1.6 along a, 1.6 across it in the plane of a and b, and 1.61 normal to that of the calculated C2/m cell"}, "vCPU_hours": 31, "longest_run": "r²SCANh DFPT Γ-point phonons with their ground state (41 atoms, 12 k-points): 51 min on 32 vCPUs (AMD EPYC)"}]}}